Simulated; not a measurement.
{"formula": "CaYGa6", "space_group": "Pmm2", "property": "Bader charges", "method": {"name": "r²SCAN, with Bader's analysis of the density", "program": "our DFT code", "known_error": "In our tests on over 100 crystals, our DFT code's and VASP's mean charges of an element differed by 0.01 e in the median, and by about 0.3 e at most, in perchlorates, where our DFT code's match a calculation with all the electrons."}, "notes": ["A Bader charge is not an oxidation state: in a salt it's usually smaller, and in an alloy it also counts how the atoms share the space.", "Our own script averages the atoms' charges, and gives any maximum of the density on a bond between two like atoms of a non-metal or metalloid to those atoms.", "Electrons between the atoms, as in an electride, count as an atom's unless the density has a maximum there."], "values": {"mean_charges_e": {"Ca": 1.33, "Y": 1.56, "Ga": -0.48}, "mean_basin_volumes_Å3": {"Ca": 13.9, "Y": 17.0, "Ga": 21.2}}, "structure": {"cell": {"a": 4.369, "b": 5.955, "c": 6.072}, "sites": [["Ca", "1a", 0, 0, 0], ["Y", "1d", 0.5, 0.5, 0.2069], ["Ga", "1b", 0, 0.5, 0.8502], ["Ga", "1c", 0.5, 0, 0.3652], ["Ga", "2g", 0, 0.2595, 0.4648], ["Ga", "2h", 0.5, 0.2503, 0.7417]], "relaxed_in": "r²SCAN", "starting_structure": "a calculated one from the Alexandria database"}, "ground_state": {"method": "r²SCAN", "program": "our DFT code", "energy_above_hull_meV_per_atom": 114, "magnetic_order": "none"}, "run_times": {"this_property": ["Our DFT code, r²SCAN single point with Bader charges (8 atoms, 588 k-points): 44 s on 4 vCPUs (AMD EPYC)."]}}